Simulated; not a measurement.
{"formula": "Rb2Zn3(P2O7)2", "space_group": "P2_1", "property": "band gap under pressure", "method": {"name": "r²SCAN, from cells of slightly less and more volume with the shape and atoms relaxed, at 0 K", "program": "dft", "known_error": "In our tests of r²SCAN on nine mostly stiff crystals without moments, the gap's dE/d ln V was on average 1.0 eV from the measured one and its dE/dP 7 meV per GPa, though a soft crystal's error per GPa can be many times that."}, "notes": ["The remaining notes are on the crystal's structure and ground state.", "The gap in r²SCAN is typically 20 to 30% too narrow, by our tests."], "caution": "Some of these results are doubtful; see the notes after them.", "structure": {"cell": {"a": 7.206, "b": 7.232, "c": 13.242, "beta": 92.36}, "sites": [["Rb", "2a", 0.0531, 0, 0.082], ["Rb", "2a", 0.3886, 0.2571, 0.5919], ["Zn", "2a", 0.208, 0.6339, 0.2369], ["Zn", "2a", 0.2087, 0.7519, 0.5976], ["Zn", "2a", 0.4522, 0.6637, 0.8862], ["P", "2a", 0.1121, 0.9773, 0.3922], ["P", "2a", 0.1656, 0.9653, 0.8087], ["P", "2a", 0.3644, 0.2674, 0.3161], ["P", "2a", 0.4344, 0.2396, 0.8882], ["O", "2a", 0.0045, 0.0699, 0.8528], ["O", "2a", 0.0859, 0.5159, 0.5774], ["O", "2a", 0.1217, 0.864, 0.2969], ["O", "2a", 0.1255, 0.9192, 0.6985], ["O", "2a", 0.1867, 0.183, 0.3693], ["O", "2a", 0.2229, 0.8037, 0.8765], ["O", "2a", 0.2375, 0.9039, 0.4783], ["O", "2a", 0.3423, 0.101, 0.8045], ["O", "2a", 0.3382, 0.4231, 0.8671], ["O", "2a", 0.3441, 0.4755, 0.3315], ["O", "2a", 0.3502, 0.2128, 0.2055], ["O", "2a", 0.3609, 0.7415, 0.1333], ["O", "2a", 0.3928, 0.1606, 0.991], ["O", "2a", 0.469, 0.6854, 0.6257]], "relaxed_in": "r²SCAN", "starting_structure": "a measured one from the Crystallography Open Database"}, "values": {"gap_slope_with_pressure_meV_per_GPa": 60.9, "gap_slope_with_log_volume_eV": -2.36, "least_direct_gap_slope_with_log_volume_eV": -2.78, "hydrostatic_bulk_modulus_GPa": 38.8}, "ground_state": {"method": "r²SCAN", "program": "dft", "energy_above_hull_meV_per_atom": 0, "band_gap_eV": 4.94, "magnetic_order": "none"}, "notes_on_the_results": {"notes": ["With 2% less and more volume (steps of 0.02 in ln V), and the shape and atoms relaxed, the pressure changes by +0.79 and −0.76 GPa, which is a bulk modulus of 38.8 GPa. Each 1% of volume changes a by 0.28%, b by 0.29% and c by 0.43%, and the angles too.", "The r²SCAN gap changes by +47 meV when squeezed and by −47 meV when stretched, so dE/d ln V is −2.36 eV and dE/dP is 60.9 meV per GPa.", "The least direct gap changes by +57 meV when squeezed and by −55 meV when stretched, so its dE/d ln V is −2.78 eV and its dE/dP is 71.8 meV per GPa.", "Its elastic constants didn't settle whether the structure is mechanically stable, and these results are for it with its symmetry kept."]}, "run_times": {"this_property": ["r²SCAN relaxation in a fixed cell, 7 runs (46 atoms, 60 k-points): from 50 s (2 steps) to 3.9 min (7 steps) on 16 vCPUs, summing to 16 min.", "r²SCAN single point with band energies, 3 runs (46 atoms, 18 k-points, bands at 39 k-points): 33 to 76 s each on 16 vCPUs (Intel Xeon), summing to 2.5 min.", "Together these used 5.0 vCPU-hours."]}}